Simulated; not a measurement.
{"formula": "CeIr2", "space_group": "Fd-3m", "property": "relaxed structure and ground state", "method": {"name": "vdW-DF3-opt2", "program": "VASP 6.6.1", "in_general": "The crystal is relaxed with density functional theory in VASP, a plane-wave PAW code, using vdW-DF3-opt2, a nonlocal van der Waals functional, with spin. DFT starts from a learned potential's guess (PET-MAD or PET-OMat) where that lies near the starting structure, and from the starting structure too where the guess goes far. A few collinear magnetic orders are tried wherever a moment survives, and the relaxation keeps the starting symmetry unless such an order lowers it. All this is at 0 K, for perfectly ordered crystals, without zero-point energy, spin–orbit coupling or a Hubbard U. VASP gives the energies, forces and stresses, and our own optimiser moves the atoms and the cell, with the stress corrected for the finite cutoff."}, "notes": ["Ce's 4f electrons are in the valence. Functionals often place such levels poorly, and we haven't tested vdW-DF3-opt2 on them."], "values": {"volume_Å3_per_atom": 18.13, "density_g_per_cm3": 16.01, "formation_energy_eV_per_atom": -0.765, "band_gap_eV": 0.0, "magnetic_order": "none"}, "structure": {"origin_choice": 2, "cell": {"a": 7.578}, "sites": [["Ce", "8a", 0.125, 0.125, 0.125], ["Ir", "16d", 0.5, 0.5, 0.5]], "relaxed_in": "vdW-DF3-opt2", "starting_structure": "a calculated one from the Materials Project", "before_relaxation": {"space_group": "Fd-3m", "origin_choice": 2, "cell": {"a": 7.595}, "sites": [["Ce", "8a", 0.125, 0.125, 0.125], ["Ir", "16d", 0.5, 0.5, 0.5]]}}, "notes_on_the_results": {"notes": ["Relaxed CeIr₂: space group Fd-3m, 6 atoms in the primitive cell, 18.13 Å³ per atom, 16.01 g/cm³", "Neighbours: Ce has 12 Ir at 3.14 Å and 4 Ce at 3.28 Å. Ir has 6 Ir at 2.68 Å and 6 Ce at 3.14 Å [icosahedron].", "Formation energy: −0.765 eV per atom, from fcc Ce (space group Fm-3m) and fcc Ir (space group Fm-3m).", "Magnetism: no moments. No lower state came from starting with parallel or opposed spins.", "Band gap (vdW-DF3-opt2): none, so it is a metal. The density of states at the Fermi level, averaged over about 0.1 eV, is 1.80 per eV per atom."]}, "run_times": {"this_calculation": ["VASP, vdW-DF3-opt2 single point, 8 runs: from 70 s (6 atoms, 6×6×6 k-mesh, light settings) to 8.0 min (12 atoms, 108 k-points, spin-polarised, light settings) on 16 vCPUs, summing to 29 min.", "The learned potential PET-OMat, finite-difference Hessian to precondition DFT's relaxation (6 atoms): 14 s on 4 vCPUs (AMD EPYC).", "VASP, vdW-DF3-opt2 relaxation (6 atoms, 6×6×6 k-mesh, 3 steps): 2.2 min on 16 vCPUs (AMD EPYC).", "VASP, vdW-DF3-opt2 single point with band energies (6 atoms, 432 k-points, bands at 45 k-points): 2.0 min on 16 vCPUs (Intel Xeon).", "Together these used 9.0 vCPU-hours."]}}